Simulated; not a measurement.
{"molecule": "SiF3(NEt2)", "what": "The cross section and rate for the ionisation of (diethylamino)trifluorosilane by electrons, with its polarisability, in the gas", "formula": "C4H10F3NSi", "ligands": {"NEt2": "diethylamido"}, "about": "Each species is calculated as one molecule in vacuum, in its lowest form found. Molecules are chosen to fill series, and some have never been made.", "series": ["The ions of Si(NEt2)X3, in the gas", "The ions of SiF3X, in the gas", "The ions of SiFₙ(NEt2), in the gas"], "method": {"structure": "The lowest form found of the neutral, a singlet, from starts that the learned potential OrbMol-v2 proposed. It was relaxed in ωB97X-D3(BJ), in PySCF.", "cross_section": "The binary-encounter-Bethe (BEB) model of Kim and Rudd (Phys. Rev. A 50, 3954), a formula with no fitted constant, on the binding and kinetic energies of Hartree–Fock orbitals from PySCF 2.15.1. Those are in def2-TZVP. The level with the largest share (99%) of the orbital that ωB97X-D3(BJ)'s ion lacks is moved to ωB97M-V's vertical ionisation energy, as is any that lies above that, and the others keep Hartree–Fock's energies, which are often too deep. The rates depend strongly on those levels, so they're rougher than the peak. It's the total over all the ions that a collision gives, but leaves out excitation followed by autoionisation. Orbitals of like energies are listed together. Atoms beyond Ne have that basis uncontracted, and SBKJC core potentials, after Huo and Kim (Chem. Phys. Lett. 319, 576). Ionisation from those cores is left out.", "on_G₀W₀'s_levels": "The same sum, on ωB97X-D3(BJ)'s orbitals in that basis, with their binding energies from PySCF's G₀W₀ (density-fitted, by analytic continuation), and with no level moved. Each estimates a band of the photoelectron spectrum, without spin–orbit coupling, though beyond about 20 eV a real band often breaks up into satellites. Levels that DFT puts deeper than 40 eV only keep DFT's energies, and are marked so. A level's make-up is Löwdin's, in the free atoms' orbitals.", "dipole_and_polarisability": "ωB97M-V without its VV10 term, in PySCF, with all electrons in x2c-TZVPPall and diffuse functions. The polarisability is the electronic part alone, from the dipole in small static fields."}, "checks_against_measurements": ["On 13 measured peak cross sections of main-group molecules (etchants, CO2 and halides of Si, Ga, Ge and Sn), BEB on Hartree–Fock's levels is off by a mean of 1.54 Å² (20.6%), and it misses the limits that were set beforehand (20% in values, 50% in their differences, and 85% of those with the right sign). Its mean signed error is -9.8%, and its largest is 3.71 Å². Its differences between related molecules are 38% off, and 10 of the 11 that are clearly not zero have the right sign. On those 13, BEB on G₀W₀'s levels is off by 22.7%, and misses the limits too. On 7 more (alcohols, oxides of nitrogen and C2H2), which are too few to judge, the two are off by 12.5% and 20.6%, or 16.1% and 19.5% with a rough value for SiMe4.", "The rates, and the cross sections away from the peak, aren't checked.", "On 240 measured photoelectron bands up to 20 eV, of 50 small closed-shell molecules with no metal (matched in order), G₀W₀ is off by a mean of 0.24 eV (1.6%) and at most 1.0 eV, which passes the limit of 3% that was set beforehand. On 58 measured first bands of closed shells, many with heavy atoms, G₀W₀ is off by a mean of 0.15 eV (1.3%) and at most 0.5 eV, which passes the limit of 3% that was set beforehand. Radicals' aren't checked.", "On 16 measured polarisabilities (of hydrides, halides, three metallocenes and OsO4), ωB97M-V is off by a mean of 0.31 Å³ (3.6%), which passes the limit of 6% that was set beforehand, as do its trends. It had no case like this one, so this counts as unchecked."], "vertical_ionisation_energy_eV": {"ωB97M-V": 9.24, "PBE0-D3(BJ)": 9.07, "r²SCAN-D4": 8.91, "B2GP-PLYP-D3(BJ)": 9.24, "CCSD(T)": 9.34}, "Hartree–Fock_orbitals_[binding_eV,kinetic_eV,electrons]": [[10.6, 45.1, 2, "moved to the ionisation energy"], [13.2, 33.0, 2], [13.6, 31.7, 2], [14.3, 29.8, 2], [14.6, 32.5, 4], [15.8, 35.6, 2], [16.2, 31.2, 4], [17.4, 87.2, 2], [17.5, 59.0, 2], [17.9, 79.0, 2], [18.1, 52.8, 2], [18.2, 64.5, 2], [18.6, 79.1, 4], [19.6, 54.2, 2], [20.0, 76.2, 4], [21.4, 58.1, 2], [22.7, 47.1, 2], [23.8, 35.2, 2], [26.8, 38.2, 2], [28.3, 36.5, 2], [33.4, 45.8, 2], [43.4, 104.7, 4], [44.2, 97.9, 2], [306.2, 435.9, 8], [423.4, 601.8, 2], [715.7, 1013.4, 6]], "BEB_cross_section_Å²": {"10 eV": 0.0962, "12 eV": 0.361, "15 eV": 1.0, "20 eV": 3.63, "30 eV": 9.07, "50 eV": 14.5, "70 eV": 16.2, "100 eV": 16.5, "200 eV": 14.0, "500 eV": 8.62, "1000 eV": 5.34}, "its_peak": {"eV": 90, "Å²": 16.6}, "BEB_rate_coefficient_for_Maxwellian_electrons_m³_per_s": {"kT = 2 eV": {"value": 2.1e-16, "with_the_methods'_highest_and_lowest_ionisation_energies": [2e-16, 2.5e-16]}, "kT = 3 eV": {"value": 1.8e-15, "with_the_methods'_highest_and_lowest_ionisation_energies": [1.8e-15, 2e-15]}, "kT = 5 eV": {"value": 1.4e-14, "with_the_methods'_highest_and_lowest_ionisation_energies": [1.4e-14, 1.5e-14]}, "kT = 10 eV": {"value": 8.8e-14, "with_the_methods'_highest_and_lowest_ionisation_energies": [8.8e-14, 9e-14]}}, "on_G₀W₀'s_levels": {"G₀W₀_levels_[binding_eV,kinetic_eV,electrons,make-up]": [[9.5, 47.2, 2, "66% N 2p"], [12.5, 34.7, 2, "44% C 2p, 40% H 1s"], [12.9, 32.2, 2, "48% C 2p, 43% H 1s"], [13.5, 35.5, 2, "74% C 2p"], [13.6, 31.1, 2, "51% C 2p, 39% H 1s"], [13.9, 33.7, 2, "47% C 2p, 35% H 1s"], [15.0, 70.2, 4, "63% F 2p, 24% C 2p"], [15.1, 40.6, 2, "45% C 2p, 22% H 1s"], [15.3, 57.1, 2, "48% F 2p, 32% C 2p"], [15.6, 71.6, 2, "71% F 2p"], [15.7, 55.3, 2, "45% F 2p, 34% C 2p"], [16.4, 60.4, 2, "61% F 2p, 22% C 2p"], [16.5, 80.0, 4, "94% F 2p"], [16.8, 42.9, 2, "42% C 2p, 24% F 2p"], [17.8, 41.1, 2, "34% C 2p, 26% F 2p"], [18.0, 72.2, 4, "80% F 2p"], [19.4, 59.8, 2, "51% F 2p"], [20.5, 42.5, 2, "20% H 1s, 20% C 2s"], [21.4, 36.1, 2, "35% C 2s, 30% H 1s"], [23.6, 39.3, 2, "43% C 2s, 25% H 1s"], [24.9, 37.5, 2, "58% C 2s, 25% H 1s"], [28.6, 46.5, 2, "43% N 2s, 26% C 2s"], [37.4, 105.6, 4, "88% F 2s"], [38.2, 96.7, 2, "81% F 2s"], [280.2, 435.5, 8, "99% C 1s", "DFT's"], [392.3, 601.3, 2, "100% N 1s", "DFT's"], [673.9, 1012.8, 6, "100% F 1s", "DFT's"]], "BEB_cross_section_Å²": {"10 eV": 0.0504, "12 eV": 0.288, "15 eV": 1.19, "20 eV": 4.61, "30 eV": 10.8, "50 eV": 16.6, "70 eV": 18.3, "100 eV": 18.6, "200 eV": 15.6, "500 eV": 9.55, "1000 eV": 5.9}, "its_peak": {"eV": 88, "Å²": 18.7}, "BEB_rate_coefficient_for_Maxwellian_electrons_m³_per_s": {"kT = 2 eV": 2.2e-16, "kT = 3 eV": 2.1e-15, "kT = 5 eV": 1.7e-14, "kT = 10 eV": 1e-13}, "agreement": "Its first level, at 9.55 eV, is 3% above ωB97M-V's vertical ionisation energy. Its peak is 13% above that on Hartree–Fock's levels, and its rate at kT = 3 eV is 15% above theirs."}, "in_ωB97M-V": {"dipole_moment_D": 3.12, "mean_polarisability_Å³": 11.8}, "atoms_in_ωB97X-D3(BJ)_Å": "Si 0.000 0.000 0.000; F -0.864 -0.462 -1.245; F -0.103 -1.199 1.037; F 1.527 0.071 -0.413; C 0.371 2.211 2.779; C 0.365 2.410 1.264; N -0.524 1.486 0.558; C -1.952 1.818 0.556; C -2.315 2.866 -0.493; H -0.637 2.331 3.205; H 1.032 2.946 3.265; H 0.729 1.202 3.037; H 0.066 3.442 1.015; H 1.384 2.285 0.867; H -2.246 2.161 1.563; H -2.532 0.899 0.370; H -3.388 3.108 -0.445; H -2.086 2.493 -1.503; H -1.752 3.800 -0.339", "run_times": ["ωB97X-D3(BJ) relaxations of a neutral species, with its vibrations, and its single points in four functionals and with spin–orbit coupling, and its ions at that structure, its Hartree–Fock orbitals and its dipole in small fields, in PySCF (19 atoms): 987 s on 8 vCPUs (AMD EPYC).", "ωB97X-D3(BJ) single points of a neutral and its cation, with the neutral's Hartree–Fock orbitals and G0W0 levels, in PySCF (19 atoms): 85 s on 8 vCPUs (AMD EPYC)."]}